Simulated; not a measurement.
{"subject": "Diffusion of F in place of N, with one N vacancy, along the Σ13 (510)[001] symmetric tilt boundary of TiN (rock salt)", "series": ["Vacancies, alone or with a guest, diffusing along the Σ13 (510)[001] symmetric tilt boundary of TiN (rock salt), in which the moving element changes", "Diffusion of F in place of N, with one N vacancy, along grain boundaries of TiN (rock salt), in which the boundary changes"], "method": "Plane-wave PAW r²SCAN, at a cutoff of 570 eV, with no spin–orbit coupling, zero-point energy, tunnelling or entropy. The periodic cell has 232 sites and one defect, 8.5 Å from its images. Its size is fixed, as are the atoms at its second boundary, 13.3 Å away. The perfect crystal's cell has 128 sites, and meshes that are about as dense. A learned potential proposed the defect's forms and the hops between them, some of several atoms at once, within about 4.5 Å of the boundary. An optimiser of ours then relaxed on r²SCAN's forces the forms that might be lowest, and the forms and saddles of the lowest routes, aiming at 0.03 eV/Å, on 4 k-points and with a Gaussian smearing of 0.25 eV. Those runs had no spin. It passed by those of the host's hops that the potential, corrected by the case's DFT results, put about 0.3 eV or more under their route's top. Hops in which atoms pass from site to site in a ring round the cell were left out. Each relaxed hop was traced from end to end, in steps that move no atom by more than about 1 Å, so a short one may have no points but its ends and its top. No frequencies were calculated. Each energy is a single point on 24 k-points, with a search for lower electronic states, extrapolated from a smearing of 0.15 eV. There the program solves a few k-points and interpolates to the rest, and the search's trials take a coarser mesh. The other methods are such single points on r²SCAN's deciding structures, on 24 k-points, scaled to their own volume of TiN: PBEsol (510 eV, lengths × 0.9931) and RPBE (510 eV, lengths × 1.01). Lengths, charges and moments are r²SCAN's. A route is a chain of hops that carries F on without end, at least partly along the named direction, and its migration barrier is its highest point over that defect's lowest form. A guest and its vacancy or extra atom travel together, within about half the cell's width, so routes on which they part are left out. Of the host's atoms only N was sent from site to site, so forms and routes with antisites weren't sought, though any that turned up count. They could raise or lower the barrier. Each migration barrier counts from the lowest state in its own cell, so where the boundary binds the mover it can have a higher one than the crystal and still carry more.", "known_errors": "In random cases without a gap, a second search, twice as hard and on another potential, changed the easiest direction's value by 0.03 eV on average (2% of the mean value), and by over 0.1 eV in 4 of 32, and the other direction's by 0.02 eV on average (1% of the mean value), and by over 0.1 eV in 3 of 32. In tests, mostly of metals' grain boundaries, a new search in a cell of about twice the area changed the easiest direction's value by 0.15 eV on average (8% of the mean value), and by over 0.1 eV in 7 of 12, and the other direction's by 0.13 eV on average (6% of the mean value), and by over 0.1 eV in 3 of 11. One ordered boundary or interface at 0 K isn't a real one, which is more disordered and has many routes.", "lab_check": "Too few measurements could be compared to pass or fail our migration barriers in conducting compounds. The mean error of r²SCAN was 1.56 eV for 3 loosely measured activation energies of guests in films of TiN (205% of their size, with all of ours too high). Such measurements disagree widely, and a film may have open gaps between its grains.", "clean_boundary": {"method": "r²SCAN", "crystal": "rock salt", "sigma": 13, "disorientation_deg": 22.62, "energy_J_m2": 2.165, "excess_volume_A": 1.24, "work_of_separation_J_m2": 1.45, "roomiest_hole_radius_A": 2.83, "roomiest_hole_radius_in_the_bulk_A": 1.83, "repeat_in_coincidence_cells": 1, "found_by": "A search of 475 trials on interatomic potentials, ranked by the learned PET-MAD, varied the grains' slide, the boundary's number of atoms and its repeat, at the crystal's composition. r²SCAN relaxed the lowest candidates, and this is the lowest of those that ended soundly, or the simplest that ties with it."}, "in_the_perfect_crystal": [{"defect": "F in place of N, with one N vacancy", "searched": {"PET-MAD": {"starts": 20, "forms": 8, "paths": 28}, "r²SCAN": {"forms": 6, "paths": 2}}, "forms": [{"form": "A", "F": {"neighbours_A": {"Ti": [2.3, 2.31, 2.31, 2.31, 2.31, 2.32]}, "next_atom_beyond_those_A": 2.97, "Voronoi_volume_A3": 11.7, "from_the_nearest_N_site_A": 0.0}, "emptiest_N_site_before_it_was_emptied": {"neighbours_A": {"Ti": [2.12, 2.12, 2.12, 2.12, 2.12, 2.12]}, "next_atom_beyond_those_A": 2.99, "Voronoi_volume_A3": 9.5}, "nearest_atom_to_that_site_now_A": 2.18, "F_to_that_A": 5.19, "over_the_lowest_form_eV": {"r²SCAN": 0.0}}, {"form": "B", "F": {"neighbours_A": {"Ti": [2.3, 2.3, 2.31, 2.31, 2.31, 2.31]}, "next_atom_beyond_those_A": 2.96, "Voronoi_volume_A3": 11.7, "from_the_nearest_N_site_A": 0.01}, "emptiest_N_site_before_it_was_emptied": {"neighbours_A": {"Ti": [2.12, 2.12, 2.12, 2.12, 2.12, 2.12]}, "next_atom_beyond_those_A": 2.99, "Voronoi_volume_A3": 9.5}, "nearest_atom_to_that_site_now_A": 2.18, "F_to_that_A": 6.69, "over_the_lowest_form_eV": {"r²SCAN": 0.02}}, {"form": "C", "F": {"neighbours_A": {"Ti": [2.3, 2.3, 2.3, 2.3, 2.31, 2.31]}, "next_atom_beyond_those_A": 2.97, "Voronoi_volume_A3": 11.7, "from_the_nearest_N_site_A": 0.0}, "emptiest_N_site_before_it_was_emptied": {"neighbours_A": {"Ti": [2.12, 2.12, 2.12, 2.12, 2.12, 2.12]}, "next_atom_beyond_those_A": 2.99, "Voronoi_volume_A3": 9.5}, "nearest_atom_to_that_site_now_A": 2.17, "F_to_that_A": 7.33, "over_the_lowest_form_eV": {"r²SCAN": 0.06}}, {"form": "D", "F": {"neighbours_A": {"Ti": [2.29, 2.3, 2.3, 2.3, 2.3, 2.3]}, "next_atom_beyond_those_A": 2.94, "Voronoi_volume_A3": 11.7, "from_the_nearest_N_site_A": 0.02, "Bader_charge_e": -0.91}, "emptiest_N_site_before_it_was_emptied": {"neighbours_A": {"Ti": [2.12, 2.12, 2.12, 2.12, 2.12, 2.12]}, "next_atom_beyond_those_A": 2.99, "Voronoi_volume_A3": 9.5}, "nearest_atom_to_that_site_now_A": 2.16, "F_to_that_A": 3.01, "over_the_lowest_form_eV": {"r²SCAN": 0.21}}, {"form": "E", "F": {"neighbours_A": {"Ti": [2.07, 2.12, 2.12, 2.48, 2.48, 2.62], "N": [2.32]}, "next_atom_beyond_those_A": 2.64, "Voronoi_volume_A3": 10.8, "from_the_nearest_N_site_A": 0.43, "Bader_charge_e": -0.87}, "emptiest_N_site_before_it_was_emptied": {"neighbours_A": {"Ti": [2.12, 2.12, 2.12, 2.12, 2.12, 2.12]}, "next_atom_beyond_those_A": 2.99, "Voronoi_volume_A3": 9.5}, "nearest_atom_to_that_site_now_A": 1.71, "F_to_that_A": 3.37, "host_atoms_well_off_their_sites": 1, "over_the_lowest_form_eV": {"r²SCAN": 2.78}}], "main_hops": [{"hop": 1, "between_forms": ["D", "D"], "atoms_that_move_A": [["F", 3.03]], "F_at_the_top": {"neighbours_A": {"Ti": [1.87, 1.87]}, "next_atom_beyond_those_A": 2.39, "Voronoi_volume_A3": 11.7, "Bader_charge_e": -0.87}, "top_over_its_two_ends_eV": {"r²SCAN": [1.84, 1.84]}, "top_over_the_lowest_form_eV": {"r²SCAN": 2.05}}, {"hop": 2, "between_forms": ["D", "E"], "atoms_that_move_A": [["N", 1.66]], "N_at_the_top": {"neighbours_A": {"Ti": [1.82, 1.9, 1.95, 2.33], "N": [2.4], "F": [2.41]}, "next_atom_beyond_those_A": 3.05, "Voronoi_volume_A3": 10.6, "Bader_charge_e": -1.65}, "top_over_its_two_ends_eV": {"r²SCAN": [2.72, 0.15]}, "top_over_the_lowest_form_eV": {"r²SCAN": 2.93}}], "lowest_route_in_any_direction": {"hops_in_a_repeat": 7, "repeat_A": 3.0, "highest_hop": 2, "migration_barrier_eV": {"r²SCAN": 2.93, "PBEsol": 2.91, "RPBE": 2.62}}}], "at_the_boundary": [{"defect": "F in place of N, with one N vacancy", "searched": {"PET-MAD": {"starts": 192, "forms": 263, "paths": 1621}, "r²SCAN": {"forms": 74, "paths": 42, "further_tops_looked_at": 60}}, "forms": [{"form": "A", "F": {"height_A": 0.55, "neighbours_A": {"Ti": [2.02, 2.03]}, "next_atom_beyond_those_A": 2.81, "Voronoi_volume_A3": 20.9, "from_the_nearest_N_site_A": 2.56, "Bader_charge_e": -0.79}, "emptiest_N_site_before_it_was_emptied": {"height_A": 3.28, "neighbours_A": {"Ti": [2.1, 2.11, 2.11, 2.12, 2.12, 2.21]}, "next_atom_beyond_those_A": 2.83, "Voronoi_volume_A3": 9.6}, "nearest_atom_to_that_site_now_A": 2.17, "F_to_that_A": 6.8, "over_the_lowest_form_eV": {"r²SCAN": 0.0}}, {"form": "B", "F": {"height_A": 0.61, "neighbours_A": {"Ti": [1.99, 2.08]}, "next_atom_beyond_those_A": 2.73, "Voronoi_volume_A3": 20.6, "from_the_nearest_N_site_A": 2.57, "Bader_charge_e": -0.79}, "emptiest_N_site_before_it_was_emptied": {"height_A": 3.28, "neighbours_A": {"Ti": [2.1, 2.11, 2.11, 2.12, 2.12, 2.21]}, "next_atom_beyond_those_A": 2.83, "Voronoi_volume_A3": 9.6}, "nearest_atom_to_that_site_now_A": 2.15, "F_to_that_A": 5.0, "over_the_lowest_form_eV": {"r²SCAN": 0.04}}, {"form": "C", "F": {"height_A": 0.54, "neighbours_A": {"Ti": [2.02, 2.03]}, "next_atom_beyond_those_A": 2.81, "Voronoi_volume_A3": 20.8, "from_the_nearest_N_site_A": 2.56, "Bader_charge_e": -0.79}, "emptiest_N_site_before_it_was_emptied": {"height_A": 1.57, "neighbours_A": {"Ti": [2.06, 2.08, 2.12, 2.12, 2.22]}, "next_atom_beyond_those_A": 2.96, "Voronoi_volume_A3": 12.8}, "nearest_atom_to_that_site_now_A": 2.05, "F_to_that_A": 5.01, "over_the_lowest_form_eV": {"r²SCAN": 0.18}}, {"form": "D", "F": {"height_A": 0.55, "neighbours_A": {"Ti": [2.01, 2.03]}, "next_atom_beyond_those_A": 2.8, "Voronoi_volume_A3": 21.0, "from_the_nearest_N_site_A": 2.56, "Bader_charge_e": -0.79}, "emptiest_N_site_before_it_was_emptied": {"height_A": 2.01, "neighbours_A": {"Ti": [2.04, 2.07, 2.12, 2.12, 2.19]}, "next_atom_beyond_those_A": 2.96, "Voronoi_volume_A3": 15.2}, "nearest_atom_to_that_site_now_A": 2.14, "F_to_that_A": 4.18, "over_the_lowest_form_eV": {"r²SCAN": 0.42}}, {"form": "E", "F": {"height_A": 0.96, "neighbours_A": {"Ti": [2.09, 2.16], "N": [2.51]}, "next_atom_beyond_those_A": 3.04, "Voronoi_volume_A3": 22.6, "from_the_nearest_N_site_A": 1.71, "Bader_charge_e": -0.83}, "emptiest_N_site_before_it_was_emptied": {"height_A": 0.96, "neighbours_A": {"Ti": [1.93, 1.99, 2.12, 2.12, 2.16]}, "next_atom_beyond_those_A": 2.83, "Voronoi_volume_A3": 12.1}, "nearest_atom_to_that_site_now_A": 1.88, "F_to_that_A": 4.63, "over_the_lowest_form_eV": {"r²SCAN": 0.9}}, {"form": "F", "F": {"height_A": 0.98, "neighbours_A": {"Ti": [2.06, 2.14, 2.29, 2.31, 2.33]}, "next_atom_beyond_those_A": 2.78, "Voronoi_volume_A3": 13.9, "from_the_nearest_N_site_A": 0.06, "Bader_charge_e": -0.88, "moment_muB": 0.0}, "emptiest_N_site_before_it_was_emptied": {"height_A": 1.12, "neighbours_A": {"Ti": [1.99, 2.12, 2.12, 2.13, 2.27, 2.37]}, "next_atom_beyond_those_A": 2.96, "Voronoi_volume_A3": 10.3}, "nearest_atom_to_that_site_now_A": 2.05, "F_to_that_A": 3.03, "over_the_lowest_form_eV": {"r²SCAN": 1.94}}, {"form": "G", "F": {"height_A": 0.6, "neighbours_A": {"Ti": [2.04, 2.09, 2.33, 2.37]}, "next_atom_beyond_those_A": 2.72, "Voronoi_volume_A3": 12.6, "from_the_nearest_N_site_A": 0.76, "Bader_charge_e": -0.88, "moment_muB": 0.0}, "emptiest_N_site_before_it_was_emptied": {"height_A": 0.96, "neighbours_A": {"Ti": [1.93, 1.99, 2.12, 2.12, 2.16]}, "next_atom_beyond_those_A": 2.83, "Voronoi_volume_A3": 12.1}, "nearest_atom_to_that_site_now_A": 1.9, "F_to_that_A": 3.42, "over_the_lowest_form_eV": {"r²SCAN": 2.25}}, {"form": "H", "F": {"height_A": 0.94, "neighbours_A": {"Ti": [2.08, 2.16], "N": [2.51]}, "next_atom_beyond_those_A": 2.99, "Voronoi_volume_A3": 22.0, "from_the_nearest_N_site_A": 1.73, "Bader_charge_e": -0.83}, "emptiest_N_site_before_it_was_emptied": {"height_A": 0.96, "neighbours_A": {"Ti": [1.93, 1.99, 2.12, 2.12, 2.16]}, "next_atom_beyond_those_A": 2.83, "Voronoi_volume_A3": 12.1}, "nearest_atom_to_that_site_now_A": 1.83, "F_to_that_A": 4.49, "host_atoms_well_off_their_sites": 1, "over_the_lowest_form_eV": {"r²SCAN": 2.36}}], "main_hops": [{"hop": 1, "between_forms": ["H", "E"], "atoms_that_move_A": [["N", 2.03], ["F", 1.34]], "F_at_the_top": {"height_A": 0.95, "neighbours_A": {"Ti": [2.09, 2.16], "N": [2.51]}, "next_atom_beyond_those_A": 3.02, "Voronoi_volume_A3": 22.1, "Bader_charge_e": -0.83}, "top_over_its_two_ends_eV": {"r²SCAN": [0.08, 1.55]}, "top_over_the_lowest_form_eV": {"r²SCAN": 2.45}}, {"hop": 2, "between_forms": ["D", "C"], "atoms_that_move_A": [["N", 2.88]], "N_at_the_top": {"height_A": 0.71, "neighbours_A": {"Ti": [1.87, 1.88]}, "next_atom_beyond_those_A": 2.92, "Voronoi_volume_A3": 18.6, "Bader_charge_e": -1.55}, "top_over_its_two_ends_eV": {"r²SCAN": [2.17, 2.41]}, "top_over_the_lowest_form_eV": {"r²SCAN": 2.58}}, {"hop": 3, "between_forms": ["G", "one that isn't listed"], "atoms_that_move_A": [["N", 2.73]], "N_at_the_top": {"height_A": 2.2, "neighbours_A": {"Ti": [1.86, 1.97, 2.09, 2.12]}, "next_atom_beyond_those_A": 2.51, "Voronoi_volume_A3": 11.1, "Bader_charge_e": -1.71}, "top_over_the_lowest_form_eV": {"r²SCAN": 3.86}}, {"hop": 4, "between_forms": ["G", "F"], "atoms_that_move_A": [["F", 3.47]], "F_at_the_top": {"height_A": 1.12, "neighbours_A": {"Ti": [1.93, 1.95]}, "next_atom_beyond_those_A": 2.42, "Voronoi_volume_A3": 12.2, "Bader_charge_e": -0.89, "moment_muB": 0.01}, "top_over_its_two_ends_eV": {"r²SCAN": [1.63, 1.94]}, "top_over_the_lowest_form_eV": {"r²SCAN": 3.88}}], "lowest_route_along_[001]": {"hops_in_a_repeat": 16, "repeat_A": {"[001]": 8.46, "[1-50]": 0.0}, "highest_hop": 2, "migration_barrier_eV": {"r²SCAN": 2.58, "PBEsol": 2.67, "RPBE": 2.51}}, "lowest_route_along_[1-50]": {"hops_in_a_repeat": 23, "repeat_A": {"[001]": 0.0, "[1-50]": 10.79}, "highest_hop": 4, "migration_barrier_eV": {"r²SCAN": 3.88, "PBEsol": 3.87, "RPBE": 3.92}}}], "result": {"in the perfect crystal": {"migration_barrier_eV": {"r²SCAN": 2.93, "PBEsol": 2.91, "RPBE": 2.62}}, "along [001]": {"migration_barrier_eV": {"r²SCAN": 2.58, "PBEsol": 2.67, "RPBE": 2.51}}, "along [1-50]": {"migration_barrier_eV": {"r²SCAN": 3.88, "PBEsol": 3.87, "RPBE": 3.92}}, "segregation_energy_eV_negative_if_bound": {"r²SCAN": -2.02, "PBEsol": -1.96, "RPBE": -1.88}, "easiest_top_over_the_lowest_state_in_the_perfect_crystal_eV": {"r²SCAN": 0.57}, "easiest_direction_less_the_perfect_crystal_eV": {"r²SCAN": -0.35}, "with_the_segregation_energy_counted": {"about": "That difference plus the segregation energy is the change in the activation energy of the flux that this defect carries, while it's dilute and in equilibrium with the perfect crystal. A strongly bound one soon fills its sites, and then gains less. Another defect may carry more.", "easiest_direction_less_the_perfect_crystal_eV": {"r²SCAN": -2.37, "PBEsol": -2.21, "RPBE": -1.99}, "agreement": "The methods agree on the sign. In r²SCAN, PBEsol and RPBE that flux has a lower activation energy along the boundary. They span 0.38 eV, or 16% of the largest."}, "log10_rates": {"about": "The common logarithm of (kT/h) exp(−E/kT), per second, with that migration barrier as E. The prefactor is assumed, and entropies and correlation are left out, so it may be off by a few powers of ten. It's for a defect that is already there.", "at_100_C": {"easiest direction": {"r²SCAN": -22.0, "PBEsol": -23.2, "RPBE": -21.0, "spread": 2.2}, "perfect crystal": {"r²SCAN": -26.7, "PBEsol": -26.4, "RPBE": -22.5, "spread": 4.2}}, "at_400_C": {"easiest direction": {"r²SCAN": -6.2, "PBEsol": -6.8, "RPBE": -5.6, "spread": 1.2}, "perfect crystal": {"r²SCAN": -8.8, "PBEsol": -8.6, "RPBE": -6.5, "spread": 2.3}}}}, "structures": {"of": "F in place of N, with one N vacancy, at the boundary, relaxed in r²SCAN", "cell_A": [[8.4644, 0.0, 0.0], [4.2322, 10.79, 0.0], [0.0, 0.0, 26.5496]], "boundary_at_z_A": 13.27, "symbols": "Ti Ti Ti Ti Ti Ti Ti Ti Ti Ti Ti Ti N N N N N N N N N N N N Ti Ti Ti Ti Ti Ti Ti Ti Ti Ti Ti Ti Ti Ti Ti Ti Ti Ti Ti Ti Ti Ti Ti Ti Ti Ti Ti Ti Ti Ti Ti Ti Ti Ti Ti Ti Ti Ti Ti Ti Ti Ti Ti Ti Ti Ti Ti Ti Ti Ti Ti Ti Ti Ti Ti Ti Ti Ti Ti Ti Ti Ti Ti Ti Ti Ti Ti Ti Ti Ti Ti Ti Ti Ti Ti Ti Ti Ti Ti Ti Ti Ti Ti Ti Ti Ti Ti Ti Ti Ti Ti Ti Ti Ti Ti Ti Ti Ti Ti Ti Ti Ti Ti Ti N N N N N N N N N N N N N N N N N N N N N N N N N N N N N N N N N N N N N N N N N N N N N N N N N N N N N N N N N N N N N N N N N N N N N N N N N N N N N N N N N N N N N N N N N N N N N N N N N N N N N N F", "lowest_form_A": [[3.17, 7.29, 0.97], [1.06, 5.28, 1.25], [3.17, 3.27, 1.74], [1.06, 3.27, 24.81], [3.17, 5.28, 25.3], [1.06, 7.29, 25.58], [7.41, 7.29, 0.97], [5.29, 5.28, 1.25], [7.41, 3.27, 1.74], [5.29, 3.27, 24.81], [7.41, 5.28, 25.3], [5.29, 7.29, 25.58], [1.06, 7.42, 0.96], [3.17, 5.31, 1.12], [1.06, 3.24, 1.57], [3.17, 3.24, 24.98], [1.06, 5.31, 25.43], [3.17, 7.42, 25.59], [5.29, 7.42, 0.96], [7.41, 5.31, 1.12], [5.29, 3.24, 1.57], [7.41, 3.24, 24.98], [5.29, 5.31, 25.43], [7.41, 7.42, 25.59], [1.06, 1.26, 2.2], [3.17, 10.06, 2.63], [1.06, 7.97, 2.88], [3.17, 5.8, 3.33], [1.06, 3.74, 3.74], [3.17, 1.68, 4.17], [1.06, 10.37, 4.62], [3.17, 8.3, 4.97], [1.06, 6.24, 5.37], [3.16, 4.16, 5.8], [1.06, 2.09, 6.2], [3.18, 0.02, 6.65], [1.06, 8.72, 7.1], [3.2, 6.64, 7.54], [1.06, 4.58, 7.91], [3.19, 2.54, 8.36], [1.06, 0.44, 8.69], [3.18, 9.11, 9.13], [1.06, 7.07, 9.56], [3.07, 5.02, 9.97], [1.06, 2.85, 10.39], [3.16, 0.76, 10.69], [1.06, 9.56, 11.1], [3.2, 7.53, 11.57], [1.06, 5.58, 12.14], [3.34, 3.56, 12.28], [1.06, 3.3, 14.17], [3.13, 5.5, 14.45], [1.06, 7.5, 14.99], [3.17, 9.51, 15.46], [1.06, 0.73, 15.76], [3.18, 2.82, 16.11], [1.06, 4.97, 16.52], [3.18, 7.02, 16.99], [1.06, 9.1, 17.43], [3.16, 0.41, 17.87], [1.06, 2.48, 18.2], [3.17, 4.55, 18.63], [1.06, 6.63, 19.03], [3.17, 8.7, 19.45], [1.06, -0.01, 19.9], [3.18, 2.07, 20.35], [1.06, 4.14, 20.76], [3.17, 6.21, 21.17], [1.06, 8.28, 21.58], [3.17, 10.36, 21.93], [1.06, 1.67, 22.37], [3.17, 3.74, 22.8], [1.06, 5.79, 23.21], [3.17, 7.97, 23.67], [1.06, 10.06, 23.93], [3.17, 1.25, 24.35], [5.29, 1.26, 2.2], [7.41, 10.06, 2.63], [5.29, 7.98, 2.88], [7.41, 5.8, 3.33], [5.29, 3.75, 3.75], [7.41, 1.68, 4.17], [5.29, 10.38, 4.62], [7.41, 8.3, 4.97], [5.29, 6.24, 5.39], [7.42, 4.16, 5.8], [5.29, 2.08, 6.22], [7.4, 0.02, 6.65], [5.29, 8.71, 7.1], [7.39, 6.64, 7.54], [5.29, 4.56, 7.82], [7.39, 2.54, 8.36], [5.29, 0.44, 8.68], [7.4, 9.11, 9.14], [5.29, 7.11, 9.54], [7.51, 5.02, 9.97], [5.29, 2.77, 10.39], [7.42, 0.76, 10.69], [5.29, 9.57, 11.12], [7.38, 7.53, 11.57], [5.29, 5.64, 12.3], [7.24, 3.56, 12.28], [5.29, 3.47, 14.26], [7.45, 5.5, 14.45], [5.29, 7.51, 15.0], [7.41, 9.51, 15.46], [5.29, 0.7, 15.88], [7.41, 2.82, 16.11], [5.29, 4.98, 16.58], [7.4, 7.02, 16.99], [5.29, 9.12, 17.43], [7.43, 0.41, 17.86], [5.29, 2.48, 18.22], [7.42, 4.55, 18.63], [5.29, 6.63, 19.04], [7.41, 8.7, 19.45], [5.29, -0.01, 19.9], [7.41, 2.07, 20.35], [5.29, 4.14, 20.75], [7.41, 6.21, 21.17], [5.29, 8.28, 21.58], [7.41, 10.36, 21.93], [5.29, 1.67, 22.37], [7.41, 3.74, 22.8], [5.29, 5.8, 23.21], [7.41, 7.97, 23.67], [5.29, 10.05, 23.93], [7.41, 1.25, 24.35], [3.18, 1.23, 2.03], [1.06, 10.01, 2.51], [3.17, 7.92, 2.93], [1.06, 5.8, 3.3], [3.17, 3.73, 3.71], [1.06, 1.66, 4.16], [3.17, 10.39, 4.59], [1.06, 8.31, 5.01], [3.18, 6.23, 5.42], [1.06, 4.17, 5.82], [3.17, 2.1, 6.25], [1.06, 0.01, 6.66], [3.18, 8.72, 7.06], [1.06, 6.65, 7.48], [3.17, 4.58, 7.9], [1.06, 2.5, 8.32], [3.17, 0.42, 8.72], [1.06, 9.15, 9.16], [3.18, 7.07, 9.6], [1.06, 5.01, 10.03], [3.17, 2.9, 10.39], [1.06, 0.82, 10.8], [3.18, 9.6, 11.27], [1.06, 7.57, 11.74], [3.18, 5.54, 12.19], [3.16, 3.32, 14.17], [1.06, 5.42, 14.36], [3.17, 7.53, 14.84], [1.06, 9.55, 15.28], [3.19, 0.77, 15.78], [1.06, 2.87, 16.15], [3.17, 4.97, 16.53], [1.06, 7.05, 16.95], [3.17, 9.12, 17.4], [1.06, 0.39, 17.82], [3.17, 2.47, 18.25], [1.06, 4.55, 18.64], [3.17, 6.62, 19.07], [1.06, 8.69, 19.49], [3.17, -0.01, 19.9], [1.06, 2.08, 20.29], [3.17, 4.15, 20.72], [1.06, 6.22, 21.13], [3.18, 8.3, 21.54], [1.06, 10.37, 21.96], [3.18, 1.65, 22.4], [1.06, 3.72, 22.85], [3.18, 5.79, 23.26], [1.06, 7.91, 23.62], [3.18, 10.0, 24.04], [1.06, 1.22, 24.52], [7.41, 1.23, 2.03], [5.29, 10.01, 2.51], [7.41, 7.92, 2.93], [5.29, 5.8, 3.3], [7.41, 3.73, 3.71], [5.29, 1.66, 4.15], [7.41, 10.39, 4.59], [5.29, 8.32, 5.0], [7.41, 6.23, 5.42], [5.29, 4.16, 5.81], [7.41, 2.1, 6.25], [5.29, 0.01, 6.65], [7.41, 8.72, 7.06], [5.29, 6.64, 7.48], [7.41, 4.58, 7.9], [5.29, 2.5, 8.29], [7.41, 0.42, 8.72], [5.29, 9.15, 9.16], [7.4, 7.07, 9.6], [5.29, 3.47, 12.27], [7.41, 2.9, 10.39], [5.29, 0.8, 10.79], [7.41, 9.6, 11.27], [5.29, 7.59, 11.74], [7.4, 5.54, 12.18], [7.42, 3.32, 14.17], [5.29, 5.46, 14.42], [7.41, 7.53, 14.84], [5.29, 9.54, 15.3], [7.39, 0.77, 15.77], [5.29, 2.85, 16.19], [7.41, 4.97, 16.53], [5.29, 7.06, 16.96], [7.41, 9.12, 17.4], [5.29, 0.39, 17.84], [7.41, 2.47, 18.25], [5.29, 4.55, 18.66], [7.41, 6.62, 19.08], [5.29, 8.69, 19.49], [7.41, -0.01, 19.9], [5.29, 2.07, 20.3], [7.41, 4.15, 20.72], [5.29, 6.22, 21.13], [7.41, 8.3, 21.54], [5.29, 10.37, 21.97], [7.41, 1.65, 22.4], [5.29, 3.72, 22.85], [7.41, 5.79, 23.26], [5.29, 7.91, 23.62], [7.41, 10.0, 24.04], [5.29, 1.22, 24.52], [1.06, 1.3, 13.82]], "top_of_the_easiest_route_A": [[3.17, 7.29, 0.97], [1.06, 5.28, 1.25], [3.17, 3.27, 1.74], [1.06, 3.27, 24.81], [3.17, 5.28, 25.3], [1.06, 7.29, 25.58], [7.41, 7.29, 0.97], [5.29, 5.28, 1.25], [7.41, 3.27, 1.74], [5.29, 3.27, 24.81], [7.41, 5.28, 25.3], [5.29, 7.29, 25.58], [1.06, 7.42, 0.96], [3.17, 5.31, 1.12], [1.06, 3.24, 1.57], [3.17, 3.24, 24.98], [1.06, 5.31, 25.43], [3.17, 7.42, 25.59], [5.29, 7.42, 0.96], [7.41, 5.31, 1.12], [5.29, 3.24, 1.57], [7.41, 3.24, 24.98], [5.29, 5.31, 25.43], [7.41, 7.42, 25.59], [1.06, 1.26, 2.21], [3.18, 10.06, 2.63], [1.06, 7.98, 2.88], [3.18, 5.8, 3.34], [1.06, 3.74, 3.74], [3.18, 1.68, 4.18], [1.06, 10.38, 4.62], [3.17, 8.3, 4.98], [1.06, 6.23, 5.36], [3.17, 4.15, 5.78], [1.06, 2.09, 6.21], [3.18, 0.02, 6.67], [1.05, 8.72, 7.11], [3.17, 6.64, 7.52], [1.06, 4.6, 7.95], [3.16, 2.53, 8.35], [1.04, 0.39, 8.72], [3.2, 9.11, 9.08], [1.11, 7.08, 9.56], [3.19, 5.06, 9.96], [1.07, 2.83, 10.39], [3.17, 0.77, 10.7], [0.93, 9.57, 11.09], [3.17, 7.58, 11.71], [1.07, 5.54, 12.11], [3.32, 3.55, 12.29], [1.06, 3.31, 14.18], [3.13, 5.49, 14.49], [1.06, 7.49, 14.99], [3.19, 9.5, 15.39], [1.05, 0.74, 15.76], [3.18, 2.81, 16.12], [1.05, 4.97, 16.53], [3.19, 7.02, 17.0], [1.07, 9.1, 17.42], [3.16, 0.41, 17.86], [1.06, 2.48, 18.2], [3.16, 4.55, 18.62], [1.06, 6.63, 19.04], [3.17, 8.7, 19.45], [1.06, -0.01, 19.9], [3.18, 2.07, 20.35], [1.06, 4.13, 20.77], [3.17, 6.22, 21.17], [1.06, 8.28, 21.58], [3.17, 10.36, 21.92], [1.06, 1.67, 22.36], [3.17, 3.74, 22.8], [1.06, 5.8, 23.2], [3.17, 7.97, 23.67], [1.06, 10.06, 23.92], [3.17, 1.25, 24.35], [5.29, 1.26, 2.2], [7.41, 10.07, 2.63], [5.29, 7.98, 2.88], [7.41, 5.81, 3.34], [5.29, 3.75, 3.74], [7.4, 1.68, 4.18], [5.29, 10.38, 4.62], [7.41, 8.3, 4.97], [5.29, 6.24, 5.37], [7.41, 4.15, 5.78], [5.29, 2.09, 6.21], [7.4, 0.03, 6.66], [5.3, 8.73, 7.1], [7.41, 6.65, 7.52], [5.3, 4.59, 7.92], [7.42, 2.52, 8.34], [5.3, 0.42, 8.7], [7.36, 9.12, 9.14], [5.27, 7.08, 9.5], [7.41, 5.01, 9.96], [5.29, 2.82, 10.37], [7.41, 0.84, 10.66], [5.32, 9.61, 11.26], [7.52, 7.5, 11.57], [5.3, 5.5, 12.08], [7.26, 3.55, 12.29], [5.29, 3.49, 14.26], [7.44, 5.51, 14.46], [5.26, 7.53, 14.91], [7.4, 9.51, 15.45], [5.3, 0.69, 15.87], [7.4, 2.82, 16.11], [5.29, 5.0, 16.58], [7.38, 7.03, 16.98], [5.28, 9.1, 17.42], [7.43, 0.4, 17.85], [5.29, 2.48, 18.21], [7.41, 4.56, 18.62], [5.29, 6.62, 19.05], [7.41, 8.7, 19.45], [5.29, -0.01, 19.89], [7.4, 2.07, 20.35], [5.29, 4.13, 20.75], [7.41, 6.21, 21.17], [5.29, 8.28, 21.57], [7.41, 10.36, 21.92], [5.29, 1.67, 22.37], [7.41, 3.74, 22.8], [5.29, 5.8, 23.2], [7.41, 7.97, 23.67], [5.29, 10.05, 23.92], [7.41, 1.25, 24.35], [3.17, 1.23, 2.03], [1.06, 10.01, 2.51], [3.18, 7.92, 2.93], [1.06, 5.8, 3.29], [3.17, 3.73, 3.7], [1.06, 1.66, 4.16], [3.17, 10.39, 4.59], [1.06, 8.31, 5.01], [3.18, 6.23, 5.42], [1.06, 4.17, 5.84], [3.17, 2.1, 6.25], [1.06, 0.02, 6.66], [3.17, 8.72, 7.06], [1.06, 6.65, 7.48], [3.18, 4.58, 7.89], [1.06, 2.5, 8.32], [3.17, 0.42, 8.74], [1.04, 9.15, 9.16], [3.19, 7.11, 9.62], [1.07, 5.01, 10.04], [3.16, 2.9, 10.39], [1.05, 0.81, 10.82], [1.08, 7.58, 11.74], [3.19, 5.54, 12.18], [3.16, 3.32, 14.18], [1.05, 5.42, 14.36], [3.15, 7.48, 14.92], [1.06, 9.54, 15.27], [3.19, 0.77, 15.77], [1.06, 2.87, 16.16], [3.17, 4.97, 16.54], [1.05, 7.04, 16.95], [3.17, 9.12, 17.38], [1.06, 0.39, 17.82], [3.17, 2.47, 18.25], [1.06, 4.55, 18.65], [3.17, 6.62, 19.08], [1.06, 8.69, 19.49], [3.17, -0.01, 19.89], [1.06, 2.07, 20.29], [3.17, 4.15, 20.72], [1.06, 6.21, 21.13], [3.17, 8.3, 21.54], [1.06, 10.37, 21.96], [3.17, 1.65, 22.4], [1.06, 3.72, 22.85], [3.17, 5.79, 23.26], [1.06, 7.91, 23.62], [3.17, 10.0, 24.04], [1.06, 1.22, 24.52], [7.41, 1.23, 2.03], [5.29, 10.01, 2.51], [7.41, 7.92, 2.93], [5.29, 5.8, 3.29], [7.41, 3.73, 3.7], [5.29, 1.66, 4.15], [7.41, 10.39, 4.6], [5.29, 8.32, 5.0], [7.41, 6.23, 5.42], [5.29, 4.17, 5.82], [7.41, 2.1, 6.25], [5.29, 0.01, 6.66], [7.4, 8.72, 7.07], [5.3, 6.65, 7.47], [7.41, 4.58, 7.88], [5.29, 2.49, 8.28], [7.4, 0.43, 8.73], [5.28, 9.14, 9.19], [7.43, 7.08, 9.6], [5.3, 5.02, 9.99], [7.42, 2.89, 10.39], [5.31, 0.79, 10.84], [7.39, 9.57, 11.3], [4.18, 8.9, 12.56], [7.4, 5.53, 12.17], [5.29, 3.44, 12.29], [7.42, 3.32, 14.18], [5.28, 5.46, 14.39], [7.41, 7.53, 14.82], [5.3, 9.54, 15.35], [7.39, 0.77, 15.76], [5.29, 2.85, 16.18], [7.4, 4.98, 16.52], [5.29, 7.06, 16.94], [7.41, 9.11, 17.39], [5.29, 0.39, 17.83], [7.41, 2.47, 18.25], [5.29, 4.55, 18.66], [7.4, 6.62, 19.07], [5.29, 8.69, 19.49], [7.41, -0.01, 19.89], [5.29, 2.07, 20.3], [7.41, 4.15, 20.72], [5.29, 6.22, 21.13], [7.41, 8.3, 21.54], [5.29, 10.37, 21.97], [7.41, 1.65, 22.4], [5.29, 3.72, 22.85], [7.41, 5.79, 23.26], [5.29, 7.91, 23.62], [7.41, 10.0, 24.04], [5.29, 1.22, 24.52], [1.07, 1.31, 13.83]]}, "run_times": ["search for forms and paths on the learned potential PET-MAD, 2 runs (231 atoms): 107 to 7,909 s each on 16 vCPUs (AMD EPYC 9755, Intel Xeon).", "r²SCAN relaxations of forms, paths and saddles in the DFT code, 38 runs (231 atoms): 20 to 220 s each on one H100.", "force constants on the learned potential PET-MAD, from which DFT's optimiser starts, 30 runs (231 atoms): 62 to 513 s each on 8 vCPUs (AMD EPYC, AMD EPYC 9755, Intel Xeon).", "search for forms and paths on the learned potential PET-MAD, 24 runs (127 to 231 atoms): 2 to 3,992 s each on 8 vCPUs (AMD EPYC, AMD EPYC 9755, Intel Xeon).", "r²SCAN single point, with a search for lower electronic states, in the DFT code, 21 runs (127 to 232 atoms): 31 to 167 s each on one H100.", "PBEsol stresses of the perfect crystal, for its lattice, in the DFT code (2 atoms): 5 s on 16 vCPUs (AMD EPYC).", "PBEsol single point, with a search for lower electronic states, in the DFT code, 9 runs (127 to 232 atoms): 20 to 63 s each on one H100.", "RPBE stresses of the perfect crystal, for its lattice, in the DFT code (2 atoms): 5 s on 16 vCPUs (AMD EPYC).", "RPBE single point, with a search for lower electronic states, in the DFT code, 9 runs (127 to 232 atoms): 20 to 116 s each on one H100.", "r²SCAN relaxations of forms, paths and saddles in the DFT code, 7 runs (127 atoms): 361 to 945 s each on 8 vCPUs (AMD EPYC 9755).", "PBEsol single point, with a search for lower electronic states, in the DFT code (128 atoms): 163 s on 16 vCPUs (AMD EPYC).", "RPBE single point, with a search for lower electronic states, in the DFT code (128 atoms): 169 s on 16 vCPUs (AMD EPYC)."]}